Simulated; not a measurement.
{"formula": "MgHgSi2P4", "space_group": "I-4", "property": "point defect", "of": {"defect": "Tb on Hg's site"}, "method": {"name": "HSE06 supercell at one k-point, with the atoms held where r²SCAN left them after a search in PBEsol, and corrected for its size, with the 4f electrons of Tb held in the core, as many as Tb³⁺ has", "program": "VASP 6.6.1, with our DFT code for the band gap and the permittivities, and pydefect 0.10.1 for the correction", "known_error": "This sort of defect wasn't checked systematically, but donors' levels deeper than 0.1 eV were 0.3 eV from measured ones on average, and anion vacancies' 0.5 eV; any level at which the 4f shell of Tb gains or loses an electron is missing, and so is any charge that needs one."}, "notes": ["Charges from +1 to −3 were calculated, in a supercell of 48 atoms whose images lie 10.4 Å apart. There, at one mean-value k-point, away from Γ, VASP relaxed 18 defect structures with PBEsol, and then, with r²SCAN, the best at each charge that the defect held. A relaxation stops, often at its first step in the second functional, once it is predicted to gain under 4 meV more in the first or 8 meV in the second, and that gain is counted. One that runs out of steps may have up to 50 meV left. The size correction (after Kumagai and Oba) uses a static permittivity of 12.2 to 13.0 by axis.", "VASP then ran HSE06 on three of the defect's structures and on the perfect cell, with the atoms held. Those are the states that were stable in r²SCAN or might become so, and the hybrid hasn't tested any other charge. The valence-band top is the perfect cell's highest level, moved by r²SCAN's step from its k-point to the true top, and the gap of 2.2 eV is HSE06's by our DFT code. These values leave out spin–orbit coupling, which hardly changes the ground state's gap.", "Only the nearest neighbours are listed, so longer bonds may be left out.", "The remaining notes are on the crystal's structure and ground state.", "The gap in r²SCAN is typically 20 to 30% too narrow, by our tests."], "values": {"host_band_gap_eV": 2.2, "stable_charges": [1, 0], "transition_levels": [{"charges": "+1/0", "above_valence_band_eV": 1.99, "below_conduction_band_eV": 0.21}]}, "structure": {"cell": {"a": 5.675, "c": 10.427}, "sites": [["Mg", "2a", 0, 0, 0], ["Hg", "2c", 0, 0.5, 0.25], ["Si", "2b", 0, 0, 0.5], ["Si", "2d", 0, 0.5, 0.75], ["P", "8g", 0.2064, 0.7467, 0.6231]], "relaxed_in": "r²SCAN", "starting_structure": "a calculated one from the Open Quantum Materials Database"}, "ground_state": {"method": "r²SCAN", "program": "our DFT code", "energy_above_hull_meV_per_atom": 0, "magnetic_order": "none"}, "notes_on_the_results": {"notes": ["As the Fermi level rises through the gap, the defect's charge goes from +1 to 0. (+1/0) lies 1.99 eV above the valence-band top and 0.21 eV below the conduction-band bottom. No negative state was found to be stable in the gap (though the crossing (0/−1) lies only 0.11 eV inside the conduction band).", "Counting from the valence-band top, the study from r²SCAN's energies, in the same gap, has (+1/0) at 1.95 eV.", "At a charge of +1, it has 4 P at 2.71 Å, where Hg had 4 P at 2.57 Å. At a charge of 0, with one unpaired electron and 59% of the atoms' spin on one Tb, it has 4 P at 2.67 to 2.72 Å, where Hg had 4 P at 2.57 Å, and lies 0.4 Å off the site.", "The 4f electrons of Tb are held in the core, so any band edge, level or trapping that they would bring is left out. At a charge of −1 the extra electrons spread widely from each of the search's usual starting structures that settled in PBEsol, whose conduction band lies too low. So three distorted starting structures were relaxed again at a k-point where that band lies 0.26 eV higher. The lowest structure that kept those electrons localised wasn't the best at that charge back at the usual k-point. A DX centre isn't ruled out."]}, "run_times": {"this_property": ["Our DFT code, r²SCAN single point (8 atoms, 4×4×4 k-mesh): 7 s on 4 vCPUs (AMD EPYC).", "Our DFT code, HSE06 single point with band energies (8 atoms, 4×4×4 k-mesh, bands at 6 k-points): 59 s on 16 vCPUs (AMD EPYC).", "Our DFT code, r²SCAN single point with band energies (8 atoms, 5×5×5 k-mesh, bands at 4 k-points): 7 s on 4 vCPUs (AMD EPYC).", "Our DFT code, r²SCAN DFPT Γ-point phonons, permittivity and Born charges with their ground state (8 atoms, 5×5×5 k-mesh, further k-points of its own for the field's response): 32 s on 16 vCPUs (AMD EPYC).", "pydefect, finite-size charge corrections, 24 runs: 2 to 3 s each on 4 vCPUs, summing to 50 s.", "Its runs, timed or not, include those on the perfect crystal, and the semilocal search for the defect's structures."]}}